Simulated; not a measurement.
{"formula": "Rb4MgAs2", "space_group": "R-3m", "property": "refractive index and optical absorption", "method": {"name": "r²SCAN+rVV10 by independent particles, moved to HSE06's gap, without excitons, local fields, phonons or spin–orbit coupling", "program": "dft", "known_error": "In our tests on 54 crystals with direct gaps over 1.2 eV, it missed the refractive index measured below the gap by 3% on average, while Abbe numbers were about a quarter too high, and absorption near the edge was often only half the measured."}, "caution": "Some of these results are doubtful; see the notes after them.", "values": {"refractive_index_at_long_wavelengths": 2.32, "electronic_permittivity": 5.39, "refractive_index_at_589_nm": 2.75, "refractive_index_at_589_nm_by_polarisation": {"across c": 2.47, "along c": 3.23}, "birefringence_at_long_wavelengths": 0.314, "birefringence_at_589_nm": 0.755, "abbe_number": null, "onset_of_direct_absorption_at_1_per_μm_eV": 1.45, "onset_above_band_gap_eV": 0.54, "onset_of_direct_absorption_at_10_per_μm_eV": 2.23, "direct_absorption_at_589_nm_per_μm": 8.7, "efficiency_of_an_ideal_solar_cell_0.5_μm_thick_by_direct_absorption_percent": 17.6}, "structure": {"cell": {"a": 6.062, "c": 28.176}, "sites": [["Rb", "6c", 0, 0, 0.2094], ["Rb", "6c", 0, 0, 0.394], ["Mg", "3a", 0, 0, 0], ["As", "6c", 0, 0, 0.0871]], "relaxed_in": "r²SCAN+rVV10", "starting_structure": "a calculated one from the Alexandria database"}, "ground_state": {"method": "r²SCAN+rVV10", "program": "dft", "energy_above_hull_meV_per_atom": 78, "magnetic_order": "none"}, "notes_on_the_results": {"notes": ["Every transition is moved up by 0.32 eV, which makes the least direct gap 1.09 eV, as in HSE06. The band gap in HSE06 is 0.91 eV, and without phonons nothing is absorbed between the two.", "The transition across r²SCAN+rVV10's least direct gap, at Γ, is forbidden or nearly so: its Kane energy 2|p|²/m is under 0.01 eV. The first transition at that point whose mean Kane energy is 1 eV or more lies 0.34 eV higher.", "Direct absorption that is under 1 per μm, but can still matter in a thick piece, begins at the least direct gap of 1.09 eV.", "Some polarisation reaches 1 per μm at 1.44 eV, and at 1.57 eV all of them do, a spread of 0.13 eV. By axis, it is first reached at 1.44 eV across c and 1.57 eV along c.", "Up to 8 eV, the mean ε₂, smoothed by 0.1 eV, has peaks of 9.6 at 2.8 eV, 4.7 at 4.3 eV and 2.3 at 7.1 eV.", "Light of 589 nm lies above the direct gap, so the index there is the real part of a complex one, which we haven't tested and which can change fast with the wavelength. The mean index rises by 0.6432 from 656 to 486 nm, for an Abbe number of 2.7, which doesn't count, since the crystal absorbs at or near those wavelengths.", "Sunlight (AM1.5G) offers 52.1 mA/cm² above the band gap of 0.91 eV, of which a film 500 nm thick on a mirror, with no reflection at its front, absorbs 31.2 by direct transitions. With only the radiative loss of a perfect absorber with that gap, a film's efficiency would be 17.6%.", "The onsets share the error of HSE06's gap. In our tests on 27 semiconductors to which it gave under 1 eV, HSE06 missed the measured gap by 0.2 eV on average.", "The remaining notes are on the crystal's structure and ground state.", "At its size, the gap in r²SCAN+rVV10 is typically 20 to 40% too narrow, by our tests, and can be under half the real one."]}, "run_times": {"this_property": ["HSE06 single point with band energies (7 atoms, 49 k-points, bands at 3 k-points): 24 s on 16 vCPUs (Intel Xeon).", "r²SCAN+rVV10 single point with independent-particle optics (7 atoms, 108 k-points, 88 bands, k·p interpolation between the k-points): 56 s on 4 vCPUs (Intel Xeon).", "r²SCAN+rVV10 single point with independent-particle optics (7 atoms, 108 k-points, 1 k-point for the optics, 14 empty bands): 39 s on 4 vCPUs (Intel Xeon).", "Together these used 13 vCPU-minutes."]}}